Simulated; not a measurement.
{"formula": "K5TcO4Cl2", "space_group": "Amm2", "property": "relaxed structure and formation energy", "method": {"name": "r²SCAN", "program": "dft", "known_error": "On oxides and halides in our tests, it missed measured formation enthalpies by 0.07 eV per atom and volumes by 1% on average. Its competing phases and elements may have used any of our builds. Put on one zero, their energies agreed within 0.13 meV per atom in nine of ten, but about one magnetic run in fifty ended in another state."}, "notes": ["A learned potential took the relaxation's first steps, and DFT finished it. No distortion of lower symmetry was looked for, except any that an order of spins or orbitals brings, so the crystal may be unstable against one.", "The hull is built from a list of measured and predicted phases of these elements, in the same method. Most of those were relaxed by a learned potential and then loosely by DFT, which in a few left the potential's cell as it was.", "In our tests the cohesive energies of 22 transition metals missed by 0.4 eV per atom on average, and a compound carries its elements' errors in proportion.", "The density takes Tc's mass number as 98.", "A label such as K1 counts that element's sites, in the structure's order.", "The formation energy is relative to bcc K, hcp Tc, O₂ molecules and Cl₂ molecules.", "Our list of phases has no other structure of this formula, so none was compared.", "Technetium has no stable isotope, so this crystal is radioactive.", "Its gap is called direct or indirect in the zone of the magnetic cell, which is twice as large as the crystal's primitive cell and folds its bands.", "r²SCAN can choose the wrong magnetic order, or give one to a crystal that really has none."], "caution": "Some of these results are doubtful; see the notes after them.", "structure": {"cell": {"a": 8.341, "b": 9.937, "c": 6.604}, "sites": [["K", "2a", 0, 0, 0], ["K", "8f", 0.2931, 0.1837, 0.3918], ["Tc", "2b", 0.5, 0, 0.9017], ["O", "4c", 0.3245, 0, 0.068], ["O", "4e", 0.5, 0.1447, 0.7257], ["Cl", "4d", 0, 0.1976, 0.6561]], "relaxed_in": "r²SCAN", "before_relaxation": {"source": "a calculated one from the Alexandria database", "space_group": "Amm2", "cell": {"a": 8.421, "b": 10.198, "c": 6.715}, "sites": [["K", "2a", 0, 0, 0], ["K", "8f", 0.292, 0.1841, 0.4021], ["Tc", "2b", 0.5, 0, 0.9171], ["O", "4c", 0.3248, 0, 0.0851], ["O", "4e", 0.5, 0.1438, 0.7439], ["Cl", "4d", 0, 0.2007, 0.6654]]}}, "values": {"formation_energy_eV_per_atom": -1.858, "energy_above_hull_meV_per_atom": 35, "cohesive_energy_eV_per_atom": 3.9, "band_gap_eV": 1.62, "gap_is_direct": true, "least_direct_gap_eV": 1.62, "density_g_per_cm3": 2.6, "volume_Å3_per_atom": 22.81, "magnetic_order": "antiferromagnetic", "kind_of_order_is_decided_in_this_method": true, "net_moment_μB_per_formula_unit": 0.0, "dimensions_of_bonding": 3, "is_polar": true, "nearest_neighbours_Å": {"Tc–O": 1.83, "K–O": 2.66, "K–Cl": 3.0}, "neighbours": {"K1": "2 O at 2.74 Å and 4 Cl (2 at 3.00 and 2 at 3.18 Å)", "K2": "4 O (3 at 2.66 to 2.83 and 1 at 3.36 Å) and 2 Cl at 3.01 and 3.13 Å", "Tc": "4 O (2 at 1.83 and 2 at 1.85 Å) [TcO₄ tetrahedron, angles 102 to 112°]", "O1": "1 Tc at 1.83 Å and 5 K (1 at 2.74, 2 at 2.82 and 2 at 3.36 Å)", "O2": "1 Tc at 1.85 Å and 4 K (2 at 2.66 and 2 at 2.83 Å)", "Cl": "6 K at 3.00 to 3.18 Å"}, "shortest_distances_of_other_pairs_Å": {"K–K": 3.45, "K–Tc": 3.59}, "lowest_mixture_of_other_formulas": [{"formula": "KCl", "space_group": "Fm-3m", "share_of_atoms": 0.333, "formation_energy_eV_per_atom": -2.238, "structure_is_from": "the Materials Project"}, {"formula": "K4TcO5", "space_group": "I4", "share_of_atoms": 0.333, "formation_energy_eV_per_atom": -1.722, "structure_is_from": "Alexandria"}, {"formula": "K5Tc2O6", "space_group": "C2/c", "share_of_atoms": 0.217, "formation_energy_eV_per_atom": -1.645, "structure_is_by_analogy": true}, {"formula": "K2TcO4", "space_group": "C2/m", "share_of_atoms": 0.117, "formation_energy_eV_per_atom": -1.853, "structure_is_by_analogy": true}], "energy_above_that_mixture_meV_per_atom": 35}, "notes_on_the_results": {"notes": ["The lowest orders that were compared lie within 1 meV per magnetic atom of each other, so in this method the crystal would order only below about 10 K, if at all, unless other pairs of spins couple more strongly.", "Without a U, the gap in r²SCAN of a compound with moments on an open d shell can be several times too narrow."]}, "run_times": {"relaxation_and_ground_state": ["The learned potential PET-MAD, first guess at the structure, which DFT may not use (12 atoms): 8 s on 4 vCPUs (AMD EPYC).", "r²SCAN single point, 11 runs: from 9 s (12 atoms, 45 k-points, spin-polarised, light settings) to 75 s (12 atoms, 144 k-points, spin-polarised) on 4 vCPUs, summing to 4.1 min.", "r²SCAN single point, 3 runs (24 atoms, spin-polarised): from 7 s (32 k-points, light settings) to 31 s (72 k-points) on 16 vCPUs, summing to 52 s.", "r²SCAN relaxation (12 atoms, 45 k-points, spin-polarised, 5 steps): 7 s on 16 vCPUs (AMD EPYC).", "r²SCAN single point with band energies, 4 runs (24 atoms, 72 k-points, spin-polarised): from 25 s (bands at 20 k-points) to 57 s (bands at 24 k-points) on 16 vCPUs, summing to 2.7 min.", "Together these used 76 vCPU-minutes."]}}